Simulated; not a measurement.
{"formula": "Sc2MgRh4Zn", "space_group": "R-3m", "property": "orbital make-up of the electronic states", "method": {"name": "r²SCAN, with Löwdin's projections of the states", "program": "our DFT code", "known_error": "In our tests on 61 crystals, our DFT code and VASP agreed within 0.05 eV on a centre and 1 point on a share nine times in ten, but another choice of orbitals often changes a share by 10 to 60% of itself, and typically moves a centre by 0.1 eV, or by 0.3 for an early metal's d and 0.7 for a metal's p."}, "notes": ["Our DFT code projects the states on free atoms' orbitals, made orthogonal by Löwdin's method, and our own script averages over energy, so counts and shares are approximate.", "A shell's centre is the mean energy of the middle 80% of its filled states, over all its element's atoms, and its marks are the means around their 10% and 90% points. Its count includes its share of the bonds, so a formally empty shell has one too.", "In our tests against measurement (in arXiv:1505.05245 and arXiv:2007.11150), r²SCAN put the d states of Zn and Cd 1.6 to 3.2 eV too high.", "Energies are from the Fermi level, and states are counted down to −12 eV, or −17 for Sc 3d and Zn 3d. A shell may have gaps between its marks, so its centre is a mean and needn't be a level. Weight in a distant band can pull a mark far out, and the centre too.", "Densities of states are of both spins, and are converged to about 5%, except beside narrow peaks and in dips. Those at the Fermi level are averaged over about 0.1 eV, so beside a steep edge they take in its tail.", "The rest of the states lies in shells that aren't named, such as most elements' outer s, or in no orbital, as between the atoms. Most metals' empty p shells aren't projected on, so their neighbours' counts and shares take in part of that weight.", "The d shell of Sc is wide enough to take in part of the neighbours' states, so its weight in the filled states and at the Fermi level can be too high."], "structure": {"cell": {"a": 4.41, "c": 21.625}, "sites": [["Sc", "6c", 0, 0, 0.2482], ["Mg", "3a", 0, 0, 0], ["Rh", "6c", 0, 0, 0.1261], ["Rh", "6c", 0, 0, 0.3763], ["Zn", "3b", 0, 0, 0.5]], "relaxed_in": "r²SCAN", "starting_structure": "a calculated one from the Alexandria database"}, "values": {"filled_shells": {"Sc 3d": {"electrons_per_atom": 1.8, "centre_eV": -2.43, "lower_mark_eV": -4.3, "upper_mark_eV": -0.7}, "Rh 4d": {"electrons_per_atom": 8.6, "centre_eV": -2.2, "lower_mark_eV": -3.7, "upper_mark_eV": -1.0}, "Zn 3d": {"electrons_per_atom": 10.0, "centre_eV": -6.77, "lower_mark_eV": -6.8, "upper_mark_eV": -6.4}}, "states_at_the_fermi_level_per_eV_per_atom": 0.41, "mean_states_per_eV_per_atom_in_ranges_from_the_fermi_level": {"−1.5 to 0 eV": 1.01, "−0.3 to 0 eV": 0.44, "0 to 0.3 eV": 0.39, "0 to 1.5 eV": 0.34}, "shares_at_the_fermi_level_percent": {"Rh 4d": 48, "Sc 3d": 19, "the rest": 32}, "states_at_the_fermi_level_per_eV_per_atom_of_its_element": {"Sc 3d": 0.31, "Rh 4d": 0.39, "Zn 3d": 0.01}}, "ground_state": {"method": "r²SCAN", "program": "our DFT code", "energy_above_hull_meV_per_atom": 3, "magnetic_order": "none"}, "notes_on_the_results": {"notes": ["Within 1.5 eV of the Fermi level the density of states, per eV and atom and averaged over about 0.1 eV, is highest (2.08) at the lower end of that range. Within 1.5 eV of the Fermi level it is lowest (0.12) at +0.90 eV."]}, "run_times": {"this_property": ["Our DFT code, r²SCAN single point with density of states (8 atoms, 10×10×10 k-mesh, 18×18×18 k-mesh for the density of states): 29 s on 16 vCPUs (AMD EPYC)."]}}